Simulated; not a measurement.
{"formula": "K2Sb2Te3S", "space_group": "P1", "property": "Bader charges", "method": {"name": "r²SCAN+rVV10, with Bader's analysis of the density", "program": "our DFT code", "known_error": "In our tests on over 100 crystals, our DFT code's and VASP's mean charges of an element differed by 0.01 e in the median, and by about 0.3 e at most, in perchlorates, where our DFT code's match a calculation with all the electrons."}, "notes": ["Sites are numbered by element in the order of the structure's list, and are given only where an element's atoms differ by 0.05 e or more.", "A Bader charge is not an oxidation state: in a salt it's usually smaller, and in an alloy it also counts how the atoms share the space.", "Our own script averages the atoms' charges, and gives any maximum of the density on a bond between two like atoms of a non-metal or metalloid to those atoms.", "The values leave out spin–orbit coupling.", "The remaining notes are on the crystal's structure and ground state.", "Without spin–orbit coupling, a narrow gap in r²SCAN+rVV10 of a compound of Sb, Te, Hg or Tl can be too wide as well as too narrow.", "With spin–orbit coupling a gap in r²SCAN+rVV10 is usually too narrow, so it needn't be nearer the real one than the gap without."], "caution": "The crystal's structure or ground state is in some doubt; see the notes after the results.", "values": {"mean_charges_e": {"K": 0.8, "Sb": 0.71, "Te": -0.67, "S": -1.0}, "charges_of_unlike_sites_e": {"Sb1": 0.62, "Sb2": 0.79}, "mean_basin_volumes_Å3": {"K": 22.3, "Sb": 29.6, "Te": 48.0, "S": 35.7}}, "structure": {"cell": {"a": 6.359, "b": 6.809, "c": 7.644, "alpha": 108.26, "beta": 113.32, "gamma": 92.23}, "sites": [["K", "1a", 0, 0, 0], ["K", "1a", 0.3152, 0.7265, 0.6109], ["Sb", "1a", 0.5498, 0.4459, 0.1039], ["Sb", "1a", 0.8093, 0.3144, 0.6292], ["Te", "1a", 0.2642, 0.2421, 0.6524], ["Te", "1a", 0.5786, 0.0601, 0.161], ["Te", "1a", 0.9851, 0.5319, 0.0907], ["S", "1a", 0.7883, 0.6348, 0.5595]], "relaxed_in": "r²SCAN+rVV10", "starting_structure": "a calculated one from the Open Quantum Materials Database"}, "ground_state": {"method": "r²SCAN+rVV10", "program": "our DFT code", "energy_above_hull_meV_per_atom": 35, "magnetic_order": "none"}, "notes_on_the_results": {"notes": ["The remaining notes are on the crystal's structure and ground state.", "The crystal's relaxation moved far from the starting structure."]}, "run_times": {"this_property": ["Our DFT code, r²SCAN+rVV10 single point with Bader charges (8 atoms, 150 k-points): 34 s on 16 vCPUs (Intel Xeon)."]}}